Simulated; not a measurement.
{"formula": "ZnP2", "space_group": "P4_32_12", "property": "doping limits", "method": {"name": "r²SCAN supercells of the charged native defects, at one k-point, corrected for their size, and set against HSE06's band edges", "program": "VASP 6.6.1, with our DFT code for the band edges and the permittivity, and pydefect 0.10.1 for the correction", "known_error": "Where two crystals' limits differed by 0.75 eV or more, the one with the lower value had reached the higher measured carrier density in 26 of 26 p-type pairs, mostly against three oxides, and 36 of 47 n-type ones, and in wide gaps the limits can be too hopeful by 0.7 eV or more."}, "notes": ["The limits are from vacancies of Zn and P; interstitial Zn and P; the antisites Zn on P and P on Zn. Net charges are in brackets, with any spin. The elements' usual charges are no guide here, so each is taken with its electrons paired at growing charges of both signs, up to one that is too great for it, and beyond 4 only as far as its ions' full charges lead. Unpaired electrons are tried where one of those states has a level for them. A listed state needn't be the defect's stable one anywhere in the gap, and at a high charge may include carriers that the host traps beside it. A defect that rebuilds its bonds in a way that wasn't calculated may cost less, which would make a limit too hopeful. The supercell has 96 atoms, and its images lie 10.1 Å apart. There, at one mean-value k-point, away from Γ, VASP relaxed 87 defect structures with PBEsol, and then, with r²SCAN, each defect's best at each charge that it held. A relaxation stops, often at its first step in the second functional, once it is predicted to gain under 4 meV more in the first or 8 meV in the second, and that gain is counted. One that runs out of steps may have up to 50 meV left. The size correction (after Kumagai and Oba) uses a static permittivity of 9.5 to 10.2 by axis.", "A limit is the Fermi level at which the first of these native defects costs nothing, and says nothing of whether a dopant dissolves or is shallow.", "The remaining notes are on the crystal's structure and ground state.", "The gap in r²SCAN is typically 20 to 30% too narrow, by our tests."], "structure": {"cell": {"a": 5.059, "c": 18.432}, "sites": [["Zn", "8b", 0.1374, 0.3457, 0.1991], ["P", "8b", 0.0087, 0.0178, 0.374], ["P", "8b", 0.1808, 0.6967, 0.441]], "relaxed_in": "r²SCAN", "starting_structure": "a measured one from the Crystallography Open Database"}, "values": {"host_band_gap_eV": 2.15, "p_type_limit_above_valence_band_eV": -0.3, "n_type_limit_below_conduction_band_eV": -0.34, "growth_for_these_limits": "the best for each doping", "are_only_lower_bounds": true}, "ground_state": {"method": "r²SCAN", "program": "our DFT code", "energy_above_hull_meV_per_atom": 0, "magnetic_order": "none"}, "notes_on_the_results": {"notes": ["Aligned by the mean electrostatic potential, HSE06's valence-band top lies 0.30 eV below r²SCAN's, and its conduction-band bottom 0.20 eV above r²SCAN's, whose gap is 1.65 eV with the supercell's settings. The chemical potentials are bounded by the crystal's competing phases, calculated in our DFT code with r²SCAN at 0 K. Any lower form of its own formula is ignored.", "p-type limit: −0.30 eV, counted from the valence-band top into the gap, and so inside the band. Only with the Fermi level there would interstitial Zn (2+) and P on Zn (3+) cost nothing. This is in the growth that favours p-type doping most, with chemical potentials, counted from the elements at 0 K, of −0.39 eV for Zn and −0.30 eV for P.", "In that growth, with the Fermi level at the valence-band top, the formation energies, in the order in which the donors would pin it, are 0.60 eV for interstitial Zn (2+), 0.90 eV for P on Zn (3+), 1.14 eV for P on Zn (2+, spin 1/2), 2.78 eV for interstitial P (3+), 2.20 eV for interstitial P (2+, spin 1/2), 1.15 eV for Zn on P (+), 4.16 eV for the Zn vacancy (3+, spin 1/2), 1.59 eV for interstitial Zn (+, spin 1/2), 1.73 eV for P on Zn (+), 1.74 eV for the P vacancy (+), 3.78 eV for the Zn vacancy (2+, spin 1), 1.92 eV for interstitial P (+) and 3.24 eV for the Zn vacancy (+, spin 3/2). Where a defect costs more at a greater charge, by these energies it never takes that charge with the Fermi level in the gap. Interstitial Zn (2+) has 3 Zn at 2.48 to 2.92 Å and 6 P at 2.51 to 3.00 Å.", "n-type limit: −0.34 eV, counted from the conduction-band bottom into the gap, and so inside the band. Only with the Fermi level there would the Zn vacancy (2−) cost nothing. This is in the growth that favours n-type doping most, with chemical potentials, counted from the elements at 0 K, of −0.19 eV for Zn and −0.40 eV for P, in equilibrium with solid Zn₃P₂ from the Materials Project.", "In that growth, with the Fermi level at the conduction-band bottom, the formation energies, in the order in which the acceptors would pin it, are 0.68 eV for the Zn vacancy (2−), 2.34 eV for the P vacancy (3−), 1.08 eV for Zn on P (−), 1.62 eV for the P vacancy (−), 1.79 eV for the Zn vacancy (−, spin 1/2), 2.32 eV for interstitial P (−) and 2.88 eV for P on Zn (−). Where a defect costs more at a greater charge, by these energies it never takes that charge with the Fermi level in the gap. Around the Zn vacancy (2−), its 4 nearest P (at first 2.35 to 2.40 Å away) move about 0.1 Å inwards.", "The Zn vacancy (4+), the P vacancy (3+), the P vacancy (2+), interstitial Zn (4+), interstitial Zn (3+), Zn on P (3+) and Zn on P (2+) are left out, since each doesn't hold that charge here, and takes electrons from the valence band or from distant atoms. The Zn vacancy (4−), the Zn vacancy (3−), interstitial Zn (2−), interstitial Zn (−), interstitial P (3−), interstitial P (2−), Zn on P (3−), Zn on P (2−), P on Zn (3−) and P on Zn (2−) are left out, since each doesn't hold that charge here, and gives electrons to the conduction band or to distant atoms. The P vacancy (2−) is left out, since it gave no energy, so a limit may in truth lie deeper in the gap. Whether a defect holds a charge was tested only in PBEsol or r²SCAN, so a state that is left out might be held with the Fermi level between r²SCAN's band edge and HSE06's. Both limits lie beyond r²SCAN's own band edges, so such a state could pin the Fermi level sooner. A hole or an electron in a wide orbital that is made of a band's own states is taken to move with that band's edge from r²SCAN to HSE06. The formation energies above include that change, which is 1.21 eV for the Zn vacancy (2+, spin 1), 1.51 eV for the Zn vacancy (3+, spin 1/2), 0.60 eV for the Zn vacancy (+, spin 3/2) and 0.60 eV for interstitial P (3+)."]}, "run_times": {"this_property": ["Our DFT code, r²SCAN single point (24 atoms, 32 k-points): 16 s on 4 vCPUs (AMD EPYC).", "Our DFT code, HSE06 single point with band energies (24 atoms, 36 k-points, bands at 1 k-point): 2.8 min on 16 vCPUs (AMD EPYC).", "Our DFT code, r²SCAN single point with band energies (24 atoms, 36 k-points, bands at 4 k-points): 17 s on 4 vCPUs (AMD EPYC).", "Our DFT code, r²SCAN DFPT Γ-point phonons, permittivity and Born charges with their ground state (24 atoms, 32 k-points, further k-points of its own for the field's response): 2.4 min on 16 vCPUs (AMD EPYC).", "pydefect, finite-size charge corrections, 109 runs: 2 to 4 s each on 4 vCPUs, summing to 4.8 min.", "Its runs, timed or not, include those on the perfect crystal, and any on an element, but not those behind its hull of competing phases."]}}